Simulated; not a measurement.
{"formula": "CaScAsO", "space_group": "Pmma", "property": "elastic stiffness", "method": {"name": "r²SCAN, from the stresses under strains of about 1% with the atoms relaxed, at 0 K", "program": "dft", "known_error": "In our tests of r²SCAN on semiconductors and insulators without moments, the bulk modulus was typically 6% from the measured one (167 crystals), and the shear modulus 4%, mostly too high (57). The strained cells have tetrahedra with Blöchl's correction."}, "notes": ["The constants are the independent ones, in Voigt's notation, with x along a and y in the plane of a and b."], "caution": "The crystal's structure or ground state is in some doubt; see the notes after the results.", "values": {"bulk_modulus_GPa": null, "shear_modulus_GPa": null, "young_modulus_GPa": null, "poisson_ratio": null, "elastically_stable": false, "elastic_constants_GPa": {"C11": 170, "C12": 24.2, "C13": 30.1, "C22": 121, "C23": 60.7, "C33": 106, "C44": -10.5, "C55": 34.9, "C66": 45.8}, "density_g_per_cm3": 3.54}, "structure": {"cell": {"a": 6.12, "b": 4.042, "c": 6.67}, "sites": [["Ca", "2e", 0.25, 0, 0.346], ["Sc", "2b", 0, 0.5, 0], ["As", "2e", 0.25, 0, 0.7945], ["O", "2f", 0.25, 0.5, 0.2037]], "relaxed_in": "r²SCAN", "starting_structure": "a calculated one from the Open Quantum Materials Database"}, "ground_state": {"method": "r²SCAN", "program": "dft", "energy_above_hull_meV_per_atom": 75, "magnetic_order": "none"}, "notes_on_the_results": {"notes": ["The crystal is mechanically unstable, and has no moduli: the strain ε₄ lowers its energy.", "The remaining notes are on the crystal's structure and ground state.", "In r²SCAN, a gap as narrow as this crystal's is often half the real one, or less."]}, "run_times": {"this_property": ["r²SCAN relaxation in a fixed cell for the elastic constants, 7 runs (8 atoms, 1,870 k-points): from 17 s (2 steps) to 36 s (5 steps) on 16 vCPUs (AMD EPYC), summing to 3.3 min.", "r²SCAN single point for the elastic constants (8 atoms, 1,870 k-points): 15 s on 16 vCPUs (AMD EPYC).", "Together these used 57 vCPU-minutes."]}}